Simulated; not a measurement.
{"formula": "VW2Al", "space_group": "Ama2", "property": "relaxed structure and formation energy", "method": {"name": "r²SCAN", "program": "our DFT code", "known_error": "On alloys and other crystals with few anions or none in our tests, it missed measured formation enthalpies by 0.05 eV per atom and volumes by 1.5% on average. Its competing phases and elements may have used any of our builds. Put on one zero, their energies agreed within 0.13 meV per atom in nine of ten, but about one magnetic run in fifty ended in another state."}, "notes": ["A learned potential took the relaxation's first steps, and DFT finished it. No distortion of lower symmetry was looked for, except any that an order of spins or orbitals brings, so the crystal may be unstable against one.", "In our tests the cohesive energies of 22 transition metals missed by 0.4 eV per atom on average, and a compound carries its elements' errors in proportion.", "The states at the Fermi level are averaged over about 0.1 eV.", "A label such as W1 counts that element's sites, in the structure's order.", "The formation energy is relative to bcc V, bcc W and fcc Al.", "Our list of phases has no other structure of this formula, so none was compared."], "values": {"formation_energy_eV_per_atom": -0.163, "energy_above_hull_meV_per_atom": 18, "cohesive_energy_eV_per_atom": 6.21, "band_gap_eV": 0.0, "states_at_fermi_level_per_eV_per_atom": 0.42, "unenhanced_sommerfeld_coefficient_mJ_per_K2_per_mol_of_atoms": 0.99, "density_g_per_cm3": 12.53, "volume_Å3_per_atom": 14.76, "magnetic_order": "none", "formation_energy_with_spin_orbit_eV_per_atom": -0.152, "band_gap_with_spin_orbit_eV": 0.0, "states_at_fermi_level_with_spin_orbit_per_eV_per_atom": 0.4, "dimensions_of_bonding": 3, "is_polar": true, "nearest_neighbours_Å": {"V–W": 2.44, "W–W": 2.49, "V–Al": 2.69}, "neighbours": {"V": "8 W (2 at 2.44 and 6 at 2.96 to 3.04 Å), 4 Al (1 at 2.69, 1 at 2.72 and 2 at 2.76 Å) and 2 V at 3.04 Å", "W1": "6 W (2 at 2.49, 2 at 2.97 and 2 at 3.00 Å), 4 Al (2 at 2.72 and 2 at 2.75 Å) and 4 V (2 at 2.96 and 2 at 3.04 Å)", "W2": "4 V (2 at 2.44 and 2 at 3.02 Å), 4 Al (1 at 2.72, 1 at 2.76 and 2 at 2.78 Å) and 6 W (2 at 2.97, 2 at 3.00 and 2 at 3.02 Å)", "Al": "4 V (1 at 2.69, 1 at 2.72 and 2 at 2.76 Å) and 8 W at 2.72 to 2.78 Å [icosahedron]"}, "lowest_mixture_of_other_formulas": [{"formula": "VAl", "space_group": "P2_1/m", "share_of_atoms": 0.333, "formation_energy_eV_per_atom": -0.351, "structure_is_from": "OQMD"}, {"formula": "VW7", "space_group": "P4/mmm", "share_of_atoms": 0.333, "formation_energy_eV_per_atom": -0.056, "structure_is_from": "OQMD"}, {"formula": "VW5Al2", "space_group": "P-4m2", "share_of_atoms": 0.333, "formation_energy_eV_per_atom": -0.137, "structure_is_from": "OQMD"}], "energy_above_that_mixture_meV_per_atom": 18}, "structure": {"cell": {"a": 4.975, "b": 6.877, "c": 6.906}, "sites": [["V", "4b", 0.25, 0.1275, 0], ["W", "4a", 0, 0, 0.3818], ["W", "4b", 0.25, 0.3757, 0.2517], ["Al", "4b", 0.25, 0.2576, 0.6281]], "relaxed_in": "r²SCAN", "before_relaxation": {"source": "a calculated one from the Open Quantum Materials Database", "space_group": "Ama2", "cell": {"a": 5.006, "b": 6.907, "c": 6.938}, "sites": [["V", "4b", 0.25, 0.1273, 0], ["W", "4a", 0, 0, 0.3819], ["W", "4b", 0.25, 0.3756, 0.2517], ["Al", "4b", 0.25, 0.258, 0.6286]]}}, "notes_on_the_results": {"notes": ["The values with spin–orbit coupling rest on a further run, with no atom moved. All the others leave it out. In our tests on six compounds, our DFT code and VASP differed by 0.01 eV per atom on average in the coupling's effect on the formation energy. The coupling's change in the states at the Fermi level is only rough, above all near a band's edge, since its tetrahedra aren't corrected for the bands' curvature.", "The hull is built from a list of measured and predicted phases of these elements, in the same method. Most of those were relaxed by a learned potential and then loosely by DFT, which in a few left the potential's cell as it was. Where a further search of such a phase's structure and magnetic order ended lower and lowers the hull, that result counts.", "The relaxed crystal is itself among the listed phases, one from OQMD.", "No lower state came from starting with parallel or opposed spins."]}, "run_times": {"relaxation_and_ground_state": ["The learned potential PET-OMat, first guess at the structure, which DFT may not use (8 atoms): 7 s on 4 vCPUs (AMD EPYC).", "Our DFT code, r²SCAN single point, 9 runs (8 atoms): from 10 s (250 k-points, light settings) to 26 s (250 k-points, spin-polarised, light settings) on 4 vCPUs (AMD EPYC), summing to 2.5 min.", "Our DFT code, r²SCAN single point, 4 runs (16 atoms, 144 k-points, spin-polarised, light settings): 12 to 18 s each on 16 vCPUs (AMD EPYC), summing to 63 s.", "Our DFT code, r²SCAN relaxation (8 atoms, 320 k-points, 6 steps): 11 s on 16 vCPUs (AMD EPYC).", "Our DFT code, r²SCAN single point with band energies (8 atoms, 360 k-points, bands at 301 k-points): 11 s on 16 vCPUs (AMD EPYC).", "Our DFT code, r²SCAN single point with density of states (8 atoms, 216 k-points, 1,728-point k-mesh for the density of states): 8 s on 16 vCPUs (AMD EPYC).", "Our DFT code, r²SCAN+SOC single point with density of states (8 atoms, 216 k-points, 1,728-point k-mesh for the density of states): 31 s on 16 vCPUs (AMD EPYC).", "Together these used 44 vCPU-minutes."]}}